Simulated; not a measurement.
{"formula": "CsAmI6", "space_group": "R-3m", "property": "magnetic ground state among collinear orders", "method": {"name": "r²SCAN+rVV10", "program": "dft", "known_error": "On compounds of Ce, Yb and the actinides in our tests, it told rightly whether a magnet has a net moment or is an antiferromagnet in 29 of 41, and gave moments to 30 of 43 that have no magnetic order."}, "notes": ["The moments are spins alone, and a site's is that within a sphere whose radius is about 0.4 of its atom's shortest bond.", "The values with spin–orbit coupling rest on a further run, with no atom moved and the spins started along c. All the others leave it out.", "Nearly all the compounds of Am from which the hull is built are copies of like elements' compounds, so a missing competing phase is likelier than usual.", "A partly filled 5f shell has several states in r²SCAN, and a calculation can end in one that is up to 0.1 eV per atom above the lowest, with another gap and another ranking of the magnetic orders. In our tests against measurement, r²SCAN bound trivalent americium too weakly, by about 0.8 eV for each Am atom, and tetravalent by 0.4. So it can make americium divalent where it really isn't.", "The moments on americium are the spins alone, without the orbital moment, which opposes the spin and is usually as large or larger. The real moments on americium, and their order, may be quite different, or they may vanish.", "r²SCAN+rVV10 can give a metal moments that are too large, or that the real one lacks, and can choose the wrong order."], "caution": "Some of these results are doubtful; see the notes after them.", "structure": {"cell": {"a": 11.099, "c": 10.223}, "sites": [["Cs", "3a", 0, 0, 0], ["Am", "3b", 0, 0, 0.5], ["I", "18h", 0.1286, 0.8714, 0.6637]], "relaxed_in": "r²SCAN+rVV10", "starting_structure": "a guess, made by putting other elements into a known structure and scaling its cell"}, "values": {"magnetic_order": "antiferromagnetic", "kind_of_order_is_decided_in_this_method": true, "net_moment_μB_per_formula_unit": 0.0, "site_moments_μB": {"Am": [5.83, -5.83], "I": [0.26, -0.26, 0.19, -0.19]}, "with_spin_orbit": {"sizes_of_spin_moments_μB": {"Am": 5.58, "I": 0.17}}, "without_it_on_the_same_k_points": {"sizes_of_spin_moments_μB": {"Am": 5.83, "I": 0.21}}, "list_of_orders": [{"order": "parallel spins", "energy_meV_per_magnetic_atom": 0}, {"order": "the ground state's order (spins opposed in 1/3 of the Am–Am pairs at 7.26 Å)", "energy_meV_per_magnetic_atom": 5.1}, {"order": "spins opposed in half of the Am–Am pairs at 7.26 Å", "energy_meV_per_magnetic_atom": 21}, {"order": "spins opposed in 2/3 of the Am–Am pairs at 7.26 Å", "energy_meV_per_magnetic_atom": 25}, {"order": "spins opposed in all of the Am–Am pairs at 7.26 Å", "energy_meV_per_magnetic_atom": 60}]}, "ground_state": {"method": "r²SCAN+rVV10", "program": "dft", "energy_above_hull_meV_per_atom": 160}, "notes_on_the_results": {"notes": ["By their coarse meshes of k-points, the list's energies can be several meV off.", "Spins are opposed in 1/3 of the Am–Am pairs at 7.26 Å and in 2/3 at 9.36 Å. The spins form alternating (101) layers, 7.0 Å apart. With its spins parallel, the net moment is 4.05 μB per formula unit, which counts the spin outside the spheres too.", "This is the lowest state found from seven collinear starts. The list's distances and energies, per Am, are from rougher runs with fewer k-points, on the structure relaxed from parallel spins. With the two compared states relaxed and with the full k-points, this state lies 5.8 meV per Am below parallel spins.", "In its magnetic order, a distortion strains the crystal by up to 0.5% and shifts atoms by up to 0.10 Å, which is averaged out in the structure that is given.", "r²SCAN puts the filled 5f levels of americium too high and the empty ones too low, which can close a gap. Such salts are usually insulators, so the real crystal may well have a gap."]}}